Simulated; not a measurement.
{"formula": "PtGa2Cl8", "space_group": "C2/m", "property": "spin–orbit splittings at the band edges", "method": {"name": "r²SCAN with spin–orbit coupling", "program": "dft", "known_error": "In our tests on 11 semiconductors with no atom heavier than tellurium, r²SCAN's split-off energies were typically 5% under the measured ones (in Carrier and Wei, arXiv:cond-mat/0403409), while its gaps are usually too narrow, and its spin splittings have had only one test against measurement (Sakano et al., arXiv:1205.3005)."}, "notes": ["The bands, and so the gap, were made self-consistent with spin–orbit coupling, with no atom moved.", "The crystal has an inversion, which with time reversal keeps every level twofold, so no band's spins are split.", "Coordinates of k are in the reciprocal axes of the conventional cell.", "The remaining notes are on the crystal's structure and ground state.", "In a crystal of molecules, the gap in r²SCAN+rVV10 was typically 35 to 45% narrower than by G₀W₀ in our tests.", "With spin–orbit coupling a gap in r²SCAN+rVV10 is usually too narrow, so it needn't be nearer the real one than the gap without."], "caution": "The crystal's structure or ground state is in some doubt; see the notes after the results.", "values": {"r²SCAN_gap_without_the_coupling_eV": 2.5, "r²SCAN_gap_with_the_coupling_eV": 2.27, "valence_top_at": "zone-boundary point k = (1, 0, 0)", "conduction_bottom_at": "near k = (0.42, 0.53, 0.02)", "valence_spin_splitting_meV": 0, "valence_spin_splitting_coefficient_α_eV_Å": 0, "conduction_spin_splitting_meV": 0, "conduction_spin_splitting_coefficient_α_eV_Å": 0}, "structure": {"cell": {"a": 11.807, "b": 7.044, "c": 7.044, "beta": 94.96}, "sites": [["Pt", "2a", 0, 0, 0], ["Ga", "4i", 0.2205, 0, 0.3218], ["Cl", "4i", 0.1685, 0, 0.6051], ["Cl", "4i", 0.3971, 0, 0.292], ["Cl", "8j", 0.1218, 0.2247, 0.1416]], "relaxed_in": "r²SCAN+rVV10", "starting_structure": "a calculated one from the Open Quantum Materials Database"}, "ground_state": {"method": "r²SCAN+rVV10", "program": "dft", "energy_above_hull_meV_per_atom": 19, "magnetic_order": "none"}, "notes_on_the_results": {"notes": ["Without the coupling, the valence edge at the zone-boundary point k = (0.5, 0.5, −0.5) has three levels within 229 meV. With it, the second pair of levels there lies 169 meV lower than the first, and the third 1.01 eV lower. The closest fit to one threefold level has a split-off energy of 909 meV. That doesn't count as a value, since without the coupling another level lies 735 meV lower, and the coupling here may be strong enough to mingle the two.", "Without the coupling, the conduction edge isn't a threefold level that lies clear of the other bands, so it gets no split-off energy.", "The remaining notes are on the crystal's structure and ground state.", "Learned potentials relaxed some other structures of this formula and put them higher, and DFT didn't calculate them, so one may still be lower."]}, "run_times": {"this_property": ["r²SCAN single point, 2 runs (11 atoms): 8 s (36 k-points) and 19 s (144 k-points) on 4 vCPUs (Intel Xeon).", "r²SCAN single point with band energies (11 atoms, 36 k-points, bands at 75 k-points): 15 s on 16 vCPUs (Intel Xeon).", "r²SCAN single point with band energies (11 atoms, 36 k-points, bands at 36 k-points): 17 s on 4 vCPUs (Intel Xeon).", "r²SCAN+SOC single point with band energies (11 atoms, 36 k-points, with a search for the band edges over many further k-points): 12 s on 16 vCPUs (Intel Xeon).", "Together these used 10 vCPU-minutes."]}}